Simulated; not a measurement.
{"formula": "FeSiB", "space_group": "C2/m", "property": "magnetic ground state among collinear orders", "method": {"name": "r²SCAN", "program": "dft", "known_error": "On metals of V to Ni other than oxides and halides in our tests, it told rightly whether a magnet has a net moment or is an antiferromagnet in 82 of 96, made strong magnets' net moments 14% too large on average, and gave moments to 13 of 22 that have no magnetic order. Its competing phases and elements may have used one too. Put on one zero, their energies agreed within 0.13 meV per atom in nine of ten, but about one magnetic run in fifty ended in another state."}, "notes": ["The moments are spins alone, and a site's is that within a sphere whose radius is about 0.4 of its atom's shortest bond.", "r²SCAN puts the magnetic metals Cr, Fe and Co too low in energy beside many of their compounds, so one that has been made can seem unstable, most of all where that element is among its competing phases.", "r²SCAN can give a metal moments that are too large, or that the real one lacks, and can choose the wrong order."], "caution": "Some of these results are doubtful; see the notes after them.", "values": {"magnetic_order": "antiferromagnetic", "kind_of_order_is_decided_in_this_method": true, "net_moment_μB_per_formula_unit": 0.0, "site_moments_μB": {"Fe": [1.08, -1.08]}, "list_of_orders": [{"order": "the ground state's order (spins opposed in none of the Fe–Fe pairs at 2.59 Å, all at 3.74 Å and 2/3 at 3.96 Å)", "energy_meV_per_magnetic_atom": -40}, {"order": "spins opposed in none of the Fe–Fe pairs at 2.59 Å, all at 3.74 Å and 1/3 at 3.96 Å", "energy_meV_per_magnetic_atom": -37}, {"order": "spins opposed in none of the Fe–Fe pairs at 2.59 Å, none at 3.74 Å and all at 3.96 Å (0.8 μB on Fe)", "energy_meV_per_magnetic_atom": -2.6}, {"order": "parallel spins (0.7 μB on Fe)", "energy_meV_per_magnetic_atom": 0}, {"order": "spins opposed in all of the Fe–Fe pairs at 2.59 Å, none at 3.74 Å and 2/3 at 3.96 Å", "energy_meV_per_magnetic_atom": 1.4}]}, "structure": {"cell": {"a": 7.061, "b": 3.176, "c": 5.625, "beta": 108.1}, "sites": [["Fe", "4i", 0.2298, 0, 0.3133], ["Si", "4i", 0.1142, 0, 0.8685], ["B", "4i", 0.4597, 0, 0.6346]], "relaxed_in": "r²SCAN", "starting_structure": "a calculated one from the Alexandria database"}, "ground_state": {"method": "r²SCAN", "program": "dft", "energy_above_hull_meV_per_atom": 58}, "notes_on_the_results": {"notes": ["By their coarse meshes of k-points, the list's energies can be several meV off.", "Spins are parallel out to 3.18 Å, and opposed in all of the Fe–Fe pairs at 3.74 Å and in all at 3.87 Å.", "This is the lowest state found from 18 collinear starts. The list's distances and energies, per Fe, are from rougher runs with fewer k-points, on the structure relaxed from parallel spins. With the two compared states relaxed and with the full k-points, this state lies 43 meV per Fe below parallel spins. The list leaves out further states, from +3.6 up."]}}